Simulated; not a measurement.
{"formula": "KNaCo2Cl6", "space_group": "C2/c", "property": "relaxed structure and formation energy", "method": {"name": "r²SCAN+U+rVV10 (U = 2.3 eV on Co)", "program": "dft", "known_error": "On oxides and halides with a U in our tests, it missed measured formation enthalpies by 0.03 eV per atom and volumes by 2% on average. Its competing phases and elements may have used any of our builds. Put on one zero, their energies agreed within 0.13 meV per atom in nine of ten, but about one magnetic run in fifty ended in another state."}, "notes": ["A learned potential took the relaxation's first steps, and DFT finished it. No distortion of lower symmetry was looked for, except any that an order of spins or orbitals brings, so the crystal may be unstable against one.", "The hull is built from a list of measured and predicted phases of these elements, in the same method. Most of those were relaxed by a learned potential and then loosely by DFT, which in a few left the potential's cell as it was.", "The energies of the metals with a U, and of O₂, F₂ and Cl₂, each have a shift that is fitted to measured formation enthalpies.", "A label such as Cl1 counts that element's sites, in the structure's order.", "The formation energy is relative to bcc K, bcc Na, Co's fitted energy and Cl₂'s fitted energy.", "Our list of phases has no other structure of this formula, so none was compared.", "In our tests on five chlorides and bromides, the gap in r²SCAN with a U was up to 1.5 eV too narrow.", "r²SCAN+U+rVV10 can choose the wrong magnetic order, or give one to a crystal that really has none."], "caution": "Some of these results are doubtful; see the notes after them.", "structure": {"cell": {"a": 13.685, "b": 12.978, "c": 6.497, "beta": 108.2}, "sites": [["K", "4e", 0, 0.1011, 0.25], ["Na", "4e", 0, 0.7255, 0.25], ["Co", "8f", 0.2056, 0.4213, 0.1093], ["Cl", "8f", 0.1165, 0.2872, 0.1711], ["Cl", "8f", 0.1234, 0.0983, 0.7333], ["Cl", "8f", 0.1577, 0.4256, 0.7329]], "relaxed_in": "r²SCAN+U+rVV10 (U = 2.3 eV on Co)", "before_relaxation": {"source": "a calculated one from the Alexandria database", "space_group": "C2/c", "cell": {"a": 13.933, "b": 13.239, "c": 7.026, "beta": 111.63}, "sites": [["K", "4e", 0, 0.1036, 0.25], ["Na", "4e", 0, 0.7287, 0.25], ["Co", "8f", 0.2045, 0.424, 0.1397], ["Cl", "8f", 0.1176, 0.2851, 0.156], ["Cl", "8f", 0.1233, 0.0956, 0.7207], ["Cl", "8f", 0.1547, 0.4438, 0.7895]]}}, "values": {"formation_energy_eV_per_atom": -1.432, "energy_above_hull_meV_per_atom": 82, "band_gap_eV": 3.49, "gap_is_direct": true, "least_direct_gap_eV": 3.49, "density_g_per_cm3": 2.38, "volume_Å3_per_atom": 27.41, "magnetic_order": "antiferromagnetic", "kind_of_order_is_decided_in_this_method": true, "net_moment_μB_per_formula_unit": 0.0, "dimensions_of_bonding": 3, "is_polar": false, "nearest_neighbours_Å": {"Co–Cl": 2.23, "Na–Cl": 2.71, "K–Cl": 3.03}, "neighbours": {"K": "6 Cl (2 at 3.03, 2 at 3.07 and 2 at 3.11 Å) [KCl₆ octahedron, angles 67 to 110°]", "Na": "6 Cl (2 at 2.71, 2 at 2.86 and 2 at 2.94 Å) [NaCl₆ octahedron, angles 74 to 100°]", "Co": "4 Cl at 2.23 to 2.33 Å [CoCl₄ tetrahedron, angles 103 to 113°]", "Cl1": "1 Co at 2.23 Å, 1 Na at 2.71 Å and 1 K at 3.03 Å", "Cl2": "1 Co at 2.26 Å, 1 Na at 2.86 Å and 2 K at 3.07 and 3.11 Å", "Cl3": "2 Co at 2.31 and 2.33 Å (112° apart) and 1 Na at 2.94 Å"}, "shortest_distances_of_other_pairs_Å": {"Na–Co": 3.59, "Co–Co": 3.84, "K–Na": 3.95}, "lowest_mixture_of_other_formulas": [{"formula": "KCoCl3", "space_group": "Pnma", "share_of_atoms": 0.5, "formation_energy_eV_per_atom": -1.556, "structure_is_by_analogy": true}, {"formula": "CoCl2", "space_group": "R-3m", "share_of_atoms": 0.3, "formation_energy_eV_per_atom": -1.06, "structure_is_from": "the Materials Project"}, {"formula": "NaCl", "space_group": "Fm-3m", "share_of_atoms": 0.2, "formation_energy_eV_per_atom": -2.091, "structure_is_from": "the Materials Project"}], "energy_above_that_mixture_meV_per_atom": 82}, "notes_on_the_results": {"notes": ["The crystal's relaxation moved far from the starting structure.", "Through its 6 Cl, Na shares edges with 2 Co, and corners with 4 Co. Through its 4 Cl, Co shares an edge with 1 Na, and corners with 2 Na and 2 Co (Co–Cl–Co 112°). That count leaves out K.", "Occupations of the d shells' natural orbitals, out of 1 for each spin, with U = 2.3 eV on Co: Co, majority 1.00 × 4, 0.99 and minority 0.99 × 2, 0.12, 0.11, 0.09.", "The electrons with a U may settle in several states, and this is the lowest that a search found in this cell.", "The band gap is direct, at the zone-boundary point k = (0.5, 0.5, −0.5). The conduction bands are as low at the zone-boundary point k = (1, 0, −0.5), to within 0.01 eV. Here k is in the reciprocal axes of the conventional cell."]}, "run_times": {"relaxation_and_ground_state": ["The learned potential PET-OMat, first guess at the structure, which DFT may not use (20 atoms): 9 s on 4 vCPUs (AMD EPYC).", "r²SCAN+U+rVV10 single point, 24 runs (spin-polarised): from 11 s (20 atoms, 18 k-points) to 57 s (20 atoms, 75 k-points) on 16 vCPUs, summing to 9.6 min.", "r²SCAN+U+rVV10 single point (20 atoms, 24 k-points, light settings): 32 s on 4 vCPUs (Intel Xeon).", "r²SCAN+U+rVV10 search for the lowest filling of the orbitals (20 atoms, 9 k-points, spin-polarised, light settings): 5.9 min on 4 vCPUs (Intel Xeon).", "r²SCAN+U+rVV10 search for the lowest filling of the orbitals (20 atoms, 9 k-points, spin-polarised, light settings): 20 s on 16 vCPUs (Intel Xeon).", "r²SCAN+U+rVV10 relaxation, 4 runs (20 atoms, spin-polarised): from 14 s (24 k-points, 2 steps) to 25 s (18 k-points, 8 steps) on 16 vCPUs, summing to 83 s.", "r²SCAN+U+rVV10 single point with band energies, 3 runs (20 atoms, 75 k-points, spin-polarised): from 54 s (bands at 34 k-points) to 77 s (bands at 120 k-points) on 16 vCPUs (Intel Xeon), summing to 3.4 min.", "Together these used 4.4 vCPU-hours."]}}